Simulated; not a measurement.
{"formula": "C16H19IO3S", "space_group": "P-1", "property": "orbital make-up of the electronic states", "method": {"name": "r²SCAN+rVV10, with Löwdin's projections of the states", "program": "our DFT code", "known_error": "In our tests on 61 crystals, our DFT code and VASP agreed within 0.05 eV on a centre and 1 point on a share nine times in ten, but another choice of orbitals often changes a share by 10 to 60% of itself, and typically moves a centre by 0.1 eV, or by 0.3 for an early metal's d and 0.7 for a metal's p."}, "notes": ["Our DFT code projects the states on free atoms' orbitals, made orthogonal by Löwdin's method, and our own script averages over energy, so counts and shares are approximate.", "A shell's centre is the mean energy of the middle 80% of its filled states, over all its element's atoms, and its marks are the means around their 10% and 90% points. Its count includes its share of the bonds, so a formally empty shell has one too.", "Energies are from the valence-band top, and states are counted down to −12 eV. A shell may have gaps between its marks, so its centre is a mean and needn't be a level. Weight in a distant band can pull a mark far out, and the centre too.", "The shares of the highest filled and the lowest empty state are means over any states that are degenerate with them. Those within 0.3 eV can differ, since a flatter band nearby can outweigh that state.", "The rest of the states lies in shells that aren't named, such as most elements' outer s, or in no orbital, as between the atoms.", "These states are calculated without spin–orbit coupling, which would split I 5p.", "The remaining notes are on the crystal's structure and ground state.", "In a crystal of molecules, the gap in r²SCAN+rVV10 was typically 35 to 45% narrower than by G₀W₀ in our tests."], "caution": "Some of these results are doubtful; see the notes after them.", "values": {"filled_shells": {"C 2p": {"electrons_per_atom": 2.8, "centre_eV": -4.93, "lower_mark_eV": -8.9, "upper_mark_eV": -1.7}, "H 1s": {"electrons_per_atom": 0.7, "centre_eV": -5.17, "lower_mark_eV": -9.5, "upper_mark_eV": -2.5}, "O 2p": {"electrons_per_atom": 4.5, "centre_eV": -4.29, "lower_mark_eV": -8.0, "upper_mark_eV": -2.1}, "S 3p": {"electrons_per_atom": 1.6, "centre_eV": -7.34, "lower_mark_eV": -10.4, "upper_mark_eV": -4.6}, "I 5p": {"electrons_per_atom": 4.9, "centre_eV": -1.8, "lower_mark_eV": -4.5, "upper_mark_eV": -0.6}}, "shares_within_0.3_eV_of_the_valence_band_top_percent": {"C 2p": 59, "I 5p": 36, "O 2p": 3, "H 1s": 1, "the rest": 1}, "shares_within_0.3_eV_of_the_conduction_band_bottom_percent": {"C 2p": 80, "H 1s": 7, "O 2p": 4, "I 5p": 1, "S 3p": 1, "the rest": 6}, "shares_of_the_highest_filled_state_percent": {"C 2p": 58, "I 5p": 38, "O 2p": 2, "H 1s": 1, "the rest": 1}, "shares_of_the_lowest_empty_state_percent": {"C 2p": 83, "H 1s": 8, "O 2p": 3, "the rest": 5}}, "structure": {"cell": {"a": 6.702, "b": 8.43, "c": 14.056, "alpha": 102.81, "beta": 99.87, "gamma": 90.95}, "sites": [["C", "2i", 0.0385, 0.213, 0.4225], ["C", "2i", 0.0542, 0.3589, 0.8017], ["C", "2i", 0.0758, 0.2618, 0.1061], ["C", "2i", 0.0873, 0.7506, 0.0906], ["C", "2i", 0.0878, 0.0347, 0.3894], ["C", "2i", 0.0995, 0.3299, 0.9556], ["C", "2i", 0.1134, 0.7302, 0.1911], ["C", "2i", 0.1128, 0.8181, 0.9384], ["C", "2i", 0.12, 0.4211, 0.7215], ["C", "2i", 0.1895, 0.3388, 0.0532], ["C", "2i", 0.1986, 0.8271, 0.0365], ["C", "2i", 0.2281, 0.3192, 0.477], ["C", "2i", 0.254, 0.0223, 0.3267], ["C", "2i", 0.3935, 0.4216, 0.0965], ["C", "2i", 0.3944, 0.3034, 0.4144], ["C", "2i", 0.4455, 0.1258, 0.3824], ["H", "2i", 0.0287, 0.7427, 0.6428], ["H", "2i", 0.0042, 0.3924, 0.6549], ["H", "2i", 0.0486, 0.0394, 0.652], ["H", "2i", 0.0769, 0.7787, 0.5303], ["H", "2i", 0.1364, 0.2659, 0.1833], ["H", "2i", 0.1429, 0.9861, 0.4545], ["H", "2i", 0.1509, 0.5532, 0.7453], ["H", "2i", 0.1901, 0.4466, 0.498], ["H", "2i", 0.1989, 0.0594, 0.2571], ["H", "2i", 0.2618, 0.3674, 0.7064], ["H", "2i", 0.2871, 0.2817, 0.5458], ["H", "2i", 0.3443, 0.8899, 0.0695], ["H", "2i", 0.3462, 0.3532, 0.3487], ["H", "2i", 0.4015, 0.5458, 0.086], ["H", "2i", 0.4315, 0.4262, 0.1757], ["H", "2i", 0.4382, 0.885, 0.6639], ["H", "2i", 0.4685, 0.6255, 0.5437], ["H", "2i", 0.5104, 0.3569, 0.0606], ["H", "2i", 0.507, 0.0817, 0.4486], ["O", "2i", 0.1839, 0.396, 0.8901], ["O", "2i", 0.3262, 0.7318, 0.3655], ["O", "2i", 0.4934, 0.8181, 0.2387], ["S", "2i", 0.3161, 0.8144, 0.2849], ["I", "2i", 0.2729, 0.9331, 0.8535]], "relaxed_in": "r²SCAN+rVV10", "starting_structure": "a measured one from the Crystallography Open Database"}, "ground_state": {"method": "r²SCAN+rVV10", "program": "our DFT code", "energy_above_hull_meV_per_atom": 161, "magnetic_order": "none"}, "notes_on_the_results": {"notes": ["What a shell has below the lowest energy that is counted, as in the 2s bands of N, O and F, is left out, so its count can be short. That limit may run through a band here, so the marks and centres of S 3p may depend on it."]}, "run_times": {"this_property": ["Our DFT code, r²SCAN+rVV10 single point with density of states (80 atoms, 36 k-points, 315-point k-mesh for the density of states): 3.2 min on 16 vCPUs (AMD EPYC)."]}}